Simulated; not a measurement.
{"formula": "BaS3", "space_group": "P2_12_12", "property": "infrared spectrum", "method": {"name": "r²SCAN+rVV10, from the harmonic vibrations at Γ and the Born charges, with the response to a field in r²SCAN", "program": "dft", "known_error": "In our tests of r²SCAN on 200 measured infrared and Raman lines of 41 crystals, half of the frequencies were within 1.6% and nine in ten within 7%, soft ones worst, but no intensity was compared with a measurement."}, "notes": ["By symmetry, the optical modes are 11A, seen in Raman spectra alone; and 10B1 + 12B2 + 12B3, seen in both Raman and infrared spectra.", "Only a few kinds of bond are examined in naming a mode's motion, so it may also stretch others.", "The lines are at their harmonic, transverse frequencies. Stability away from Γ wasn't calculated. Intensities are areas, averaged over directions and for a mole of the formula as it's written. A relative one has the largest as 100, and is null where symmetry forbids the line. Brackets give the direction of the field that is absorbed. Only the main shares of the kinetic energy are given.", "The remaining notes are on the crystal's structure and ground state.", "A real form can lie above another if it is made at high pressure or temperature. DFT can also misrank two forms, as r²SCAN puts rutile above anatase, and hcp Co above bcc.", "The gap in r²SCAN+rVV10 is typically 20 to 30% too narrow, by our tests."], "structure": {"cell": {"a": 8.424, "b": 9.987, "c": 5.043}, "sites": [["Ba", "2a", 0, 0, 0.0142], ["Ba", "2b", 0, 0.5, 0.9727], ["S", "4c", 0.1861, 0.2092, 0.5925], ["S", "4c", 0.2447, 0.0076, 0.5308], ["S", "4c", 0.2499, 0.2491, 0.9857]], "relaxed_in": "r²SCAN+rVV10", "starting_structure": "a calculated one from the Materials Project"}, "values": {"infrared_active_lines": 34, "strongest_line_cm-1": 169, "its_intensity_km_per_mol": 85.8, "total_intensity_km_per_mol": 532, "highest_polar_longitudinal_frequency_cm-1": 463, "lines": [{"frequency_cm-1": 39, "symmetry": "A", "relative_intensity": null, "raman_active": true, "kinetic_energy": "Ba 84%, S 16%"}, {"frequency_cm-1": 46, "symmetry": "B2 (∥ b)", "relative_intensity": 5, "raman_active": true, "kinetic_energy": "Ba 73%, S 27%"}, {"frequency_cm-1": 55, "symmetry": "B2 (∥ b)", "relative_intensity": 0, "raman_active": true, "kinetic_energy": "Ba 77%, S 23%"}, {"frequency_cm-1": 60, "symmetry": "B1 (∥ c)", "relative_intensity": 6, "raman_active": true, "kinetic_energy": "Ba 95%"}, {"frequency_cm-1": 64, "symmetry": "A", "relative_intensity": null, "raman_active": true, "kinetic_energy": "Ba 92%"}, {"frequency_cm-1": 65, "symmetry": "B3 (∥ a)", "relative_intensity": 0, "raman_active": true, "kinetic_energy": "Ba 94%"}, {"frequency_cm-1": 73, "symmetry": "B3 (∥ a)", "relative_intensity": 0, "raman_active": true, "kinetic_energy": "S 93%", "motion": "shifts S₃ groups"}, {"frequency_cm-1": 73, "symmetry": "A", "relative_intensity": null, "raman_active": true, "kinetic_energy": "S 96%", "motion": "shifts S₃ groups"}, {"frequency_cm-1": 80, "symmetry": "B2 (∥ b)", "relative_intensity": 60, "raman_active": true, "kinetic_energy": "S 69%, Ba 31%"}, {"frequency_cm-1": 83, "symmetry": "B1 (∥ c)", "relative_intensity": 39, "raman_active": true, "kinetic_energy": "S 73%, Ba 27%"}, {"frequency_cm-1": 89, "symmetry": "B3 (∥ a)", "relative_intensity": 24, "raman_active": true, "kinetic_energy": "S 63%, Ba 37%"}, {"frequency_cm-1": 91, "symmetry": "A", "relative_intensity": null, "raman_active": true, "kinetic_energy": "S 97%", "motion": "shifts S₃ groups"}, {"frequency_cm-1": 92, "symmetry": "B2 (∥ b)", "relative_intensity": 13, "raman_active": true, "kinetic_energy": "S 88%", "motion": "shifts S₃ groups"}, {"frequency_cm-1": 100, "symmetry": "A", "relative_intensity": null, "raman_active": true, "kinetic_energy": "S 88%", "motion": "shifts S₃ groups"}, {"frequency_cm-1": 102, "symmetry": "B1 (∥ c)", "relative_intensity": 38, "raman_active": true, "kinetic_energy": "S 86%", "motion": "shifts S₃ groups"}, {"frequency_cm-1": 102, "symmetry": "B3 (∥ a)", "relative_intensity": 33, "raman_active": true, "kinetic_energy": "Ba 77%, S 23%"}, {"frequency_cm-1": 103, "symmetry": "B3 (∥ a)", "relative_intensity": 3, "raman_active": true, "kinetic_energy": "Ba 77%, S 23%"}, {"frequency_cm-1": 104, "symmetry": "B2 (∥ b)", "relative_intensity": 7, "raman_active": true, "kinetic_energy": "S 79%, Ba 21%", "motion": "shifts S₃ groups"}, {"frequency_cm-1": 129, "symmetry": "B3 (∥ a)", "relative_intensity": 34, "raman_active": true, "kinetic_energy": "S 74%, Ba 26%"}, {"frequency_cm-1": 135, "symmetry": "B2 (∥ b)", "relative_intensity": 0, "raman_active": true, "kinetic_energy": "Ba 86%"}, {"frequency_cm-1": 139, "symmetry": "B3 (∥ a)", "relative_intensity": 8, "raman_active": true, "kinetic_energy": "S 92%"}, {"frequency_cm-1": 141, "symmetry": "B1 (∥ c)", "relative_intensity": 17, "raman_active": true, "kinetic_energy": "S 98%", "motion": "shifts S₃ groups"}, {"frequency_cm-1": 147, "symmetry": "B2 (∥ b)", "relative_intensity": 14, "raman_active": true, "kinetic_energy": "S 72%, Ba 28%", "motion": "turns S₃ groups"}, {"frequency_cm-1": 160, "symmetry": "A", "relative_intensity": null, "raman_active": true, "kinetic_energy": "S 100%", "motion": "turns S₃ groups"}, {"frequency_cm-1": 163, "symmetry": "B1 (∥ c)", "relative_intensity": 5, "raman_active": true, "kinetic_energy": "S 100%", "motion": "turns S₃ groups"}, {"frequency_cm-1": 169, "symmetry": "A", "relative_intensity": null, "raman_active": true, "kinetic_energy": "S 100%", "motion": "turns S₃ groups"}, {"frequency_cm-1": 169, "symmetry": "B3 (∥ a)", "relative_intensity": 100, "raman_active": true, "kinetic_energy": "S 89%", "motion": "turns S₃ groups"}, {"frequency_cm-1": 182, "symmetry": "B2 (∥ b)", "relative_intensity": 0, "raman_active": true, "kinetic_energy": "S 94%", "motion": "turns S₃ groups"}, {"frequency_cm-1": 186, "symmetry": "B3 (∥ a)", "relative_intensity": 0, "raman_active": true, "kinetic_energy": "S 98%", "motion": "turns S₃ groups"}, {"frequency_cm-1": 187, "symmetry": "B2 (∥ b)", "relative_intensity": 43, "raman_active": true, "kinetic_energy": "S 95%", "motion": "turns S₃ groups"}, {"frequency_cm-1": 188, "symmetry": "A", "relative_intensity": null, "raman_active": true, "kinetic_energy": "S 95%", "motion": "turns S₃ groups"}, {"frequency_cm-1": 193, "symmetry": "B1 (∥ c)", "relative_intensity": 16, "raman_active": true, "kinetic_energy": "S 98%", "motion": "turns S₃ groups"}, {"frequency_cm-1": 195, "symmetry": "B1 (∥ c)", "relative_intensity": 30, "raman_active": true, "kinetic_energy": "S 99%", "motion": "turns S₃ groups"}, {"frequency_cm-1": 250, "symmetry": "A", "relative_intensity": null, "raman_active": true, "kinetic_energy": "S 99%", "motion": "bends S₃ groups"}, {"frequency_cm-1": 251, "symmetry": "B2 (∥ b)", "relative_intensity": 28, "raman_active": true, "kinetic_energy": "S 99%", "motion": "bends S₃ groups"}, {"frequency_cm-1": 254, "symmetry": "B3 (∥ a)", "relative_intensity": 0, "raman_active": true, "kinetic_energy": "S 99%", "motion": "bends S₃ groups"}, {"frequency_cm-1": 260, "symmetry": "B1 (∥ c)", "relative_intensity": 45, "raman_active": true, "kinetic_energy": "S 99%", "motion": "bends S₃ groups"}, {"frequency_cm-1": 445, "symmetry": "B2 (∥ b)", "relative_intensity": 2, "raman_active": true, "kinetic_energy": "S 100%", "motion": "stretches S–S antisymmetrically"}, {"frequency_cm-1": 446, "symmetry": "A", "relative_intensity": null, "raman_active": true, "kinetic_energy": "S 100%", "motion": "stretches S–S antisymmetrically"}, {"frequency_cm-1": 453, "symmetry": "B3 (∥ a)", "relative_intensity": 4, "raman_active": true, "kinetic_energy": "S 100%", "motion": "stretches S–S symmetrically"}, {"frequency_cm-1": 453, "symmetry": "B1 (∥ c)", "relative_intensity": 7, "raman_active": true, "kinetic_energy": "S 100%", "motion": "stretches S–S symmetrically"}, {"frequency_cm-1": 456, "symmetry": "B2 (∥ b)", "relative_intensity": 18, "raman_active": true, "kinetic_energy": "S 100%", "motion": "stretches S–S"}, {"frequency_cm-1": 459, "symmetry": "A", "relative_intensity": null, "raman_active": true, "kinetic_energy": "S 100%", "motion": "stretches S–S"}, {"frequency_cm-1": 459, "symmetry": "B3 (∥ a)", "relative_intensity": 0, "raman_active": true, "kinetic_energy": "S 100%", "motion": "stretches S–S antisymmetrically"}, {"frequency_cm-1": 461, "symmetry": "B1 (∥ c)", "relative_intensity": 19, "raman_active": true, "kinetic_energy": "S 100%", "motion": "stretches S–S antisymmetrically"}]}, "ground_state": {"method": "r²SCAN+rVV10", "program": "dft", "energy_above_hull_meV_per_atom": 59, "magnetic_order": "none"}, "notes_on_the_results": {"notes": ["The Born charges, as means over directions and each element's atoms, are 2.79 for Ba and −0.93 for S. A line's dipole needn't follow from the mean Born charges, since their principal values run from −1.88 to 0.36 for S.", "The remaining notes are on the crystal's structure and ground state.", "The crystal lies 59 meV per atom above another structure of this formula, one from the Materials Project in space group P-42_1m."]}, "run_times": {"this_property": ["r²SCAN+rVV10 finite-difference Γ-point phonons with their ground state (16 atoms, 48 k-points): 1.9 min on 16 vCPUs (AMD EPYC).", "r²SCAN DFPT permittivity and Born charges with their ground state (16 atoms, 48 k-points, further k-points of its own for the field's response): 50 s on 16 vCPUs (AMD EPYC).", "Together these used 45 vCPU-minutes."]}}